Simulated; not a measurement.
{"material": "amorphous Nb₀.₈Y₀.₂O₂.₃ on GaN", "family": "amorphous insulators on GaN and silicon carbide", "design": {"channel": "GaN", "host": "Nb", "guest": "Y", "share": 0.2, "nitrogen": 0}, "what": "one cell of amorphous Nb₀.₈Y₀.₂O₂.₃", "formula": "Nb24Y6O69", "method": "Quenched from the melt with the learned potential PET-MAD, which also gave the vibrations, and relaxed with its cell in r²SCAN (our DFT code). The gap with vibrations is from one snapshot, so its difference from the gap at rest is noisy. A gap is at Γ. It passes over one filled level for every 20 anions, and up to as many empty ones that are spread over fewer than ten atoms. The number of empty levels that are passed over is 0 in r²SCAN, 0 in HSE06, and in dielectric-dependent PBE0 0 at rest and 1 in the snapshot. So those four gaps may not all end on the same level. With no empty level passed over in each, and the same filled ones, the gaps would be 3.59, 4.64, 5.54 and 5.26 eV. Our DFT code is version 0.2.0, and VASP is version 6.6.1, in our patched build r10. PET-MAD gives forces in two ways, as the gradient of its energy and by a quicker direct prediction, which needn't agree with it. This cell was quenched with the gradient, and the glasses in the method's own check against measurements with the direct forces. The optical permittivity is from r²SCAN in VASP.", "check_against_measurements": {"summary": "Barriers for holes were compared with 18 photoemission values from three groups, mostly of simple oxides on GaN. A change of insulator within one group's values was 0.63 eV off, against 1.03 eV for predicting no change, but among the metal oxides alone it was hardly better than predicting no change. Barriers for electrons failed the same check (1.6 eV off, no better than no change), and oxynitrides, the interface's own dipole and the other properties are unchecked.", "properties": {"barrier for holes": {"bar": "missed, with an error in a change of 0.63 eV, where 0.5 was allowed and predicting no change gives 1.03", "least_change_taken_as_resolved": "0.65 eV"}}, "failed": {"barrier for electrons": "an error in a change of 1.63 eV, against a bar of 0.50 and 1.60 for predicting no change"}}, "known_limit": "Against 12 measured cases on GaN and SiC, ten of this method's conduction edges were within about 0.8 eV, as often high as low. MgO's was about 3 eV too low, and that of an oxide of Al and Ti 1.5 eV too high. So a change in the barrier for electrons between insulators was no better than predicting none.", "caveats": ["By our own rule, a cell is partly crystallised if its cations' strongest Bragg peak is over half a perfect crystal's. Glassy ones have 0.15 to 0.4 of it, and some lie between.", "The hybrid's gaps of these glasses can miss those of real films by about 2 eV either way. Silica's is 9.9 eV against a measured 8.9 (Afanas'ev and Stesmans, 2000), and MgO's barriers on GaN are 2.3 eV for holes and 0.1 for electrons, against a measured 1.2 and 2.8 (Supardan and colleagues, 2019)."], "quench_ps": 13.8, "partly_crystallised": false, "density_g_cm3": 3.957, "optical_permittivity_zz": 3.773, "gap_ev": {"r2scan": 3.595, "hse06": 4.64, "dielectric_dependent_pbe0": 5.543, "dielectric_dependent_pbe0_with_vibrations": 5.457}, "cations": {"Nb": {"anions_around": 5.417, "median_bond_angstrom": 1.952}, "Y": {"anions_around": 5.667, "median_bond_angstrom": 2.268}}, "largest_force_left_ev_angstrom": 0.054, "structure_from_learned_potential": {"lattice_angstrom": [[11.716, 0.0, 0.0], [0.0, 11.716, 0.0], [0.0, 0.0, 11.716]], "sites_fractional": [["O", 0.2279, 0.9347, 0.2635], ["O", 0.1283, 0.3795, 0.4111], ["O", 0.8444, 0.8464, 0.0118], ["Nb", 0.8528, 0.3229, 0.2762], ["Nb", 0.3935, 0.2075, 0.7865], ["O", 0.7897, 0.9938, 0.7294], ["Y", 0.0757, 0.0837, 0.9838], ["Nb", 0.9007, 0.8773, 0.4381], ["O", 0.5092, 0.4806, 0.3938], ["O", 0.1946, 0.8156, 0.8468], ["Y", 0.19, 0.4054, 0.5889], ["O", 0.4755, 0.2483, 0.3317], ["O", 0.599, 0.086, 0.3819], ["Nb", 0.2311, 0.9732, 0.4211], ["O", 0.8457, 0.2321, 0.1428], ["O", 0.2375, 0.9647, 0.0282], ["O", 0.7455, 0.2859, 0.9056], ["O", 0.8795, 0.4688, 0.3646], ["O", 0.2614, 0.801, 0.4521], ["O", 0.675, 0.5763, 0.9648], ["Nb", 0.4172, 0.6769, 0.7017], ["Nb", 0.0478, 0.7719, 0.8792], ["O", 0.8385, 0.6423, 0.139], ["O", 0.0879, 0.1463, 0.1622], ["O", 0.8087, 0.2255, 0.5998], ["O", 0.711, 0.2935, 0.3417], ["O", 0.5726, 0.0324, 0.6011], ["O", 0.1006, 0.4487, 0.7683], ["Nb", 0.7827, 0.522, 0.0585], ["O", 0.558, 0.277, 0.5558], ["Y", 0.6687, 0.8696, 0.6284], ["O", 0.9886, 0.9235, 0.8613], ["Nb", 0.3636, 0.3993, 0.3168], ["O", 0.616, 0.2012, 0.1145], ["Nb", 0.7861, 0.8059, 0.1517], ["Nb", 0.327, 0.8865, 0.1429], ["Y", 0.6961, 0.3235, 0.7123], ["O", 0.5273, 0.2788, 0.7905], ["O", 0.0216, 0.3719, 0.2287], ["Nb", 0.4947, 0.1307, 0.5149], ["O", 0.6387, 0.7619, 0.126], ["O", 0.3939, 0.8431, 0.758], ["Y", 0.187, 0.5972, 0.123], ["Nb", 0.7915, 0.9547, 0.876], ["Nb", 0.0348, 0.5016, 0.3577], ["Nb", 0.1513, 0.738, 0.5462], ["O", 0.2018, 0.4715, 0.9879], ["O", 0.8845, 0.0847, 0.967], ["O", 0.6766, 0.0458, 0.9447], ["O", 0.3793, 0.1551, 0.6331], ["O", 0.2113, 0.9665, 0.5937], ["O", 0.4548, 0.6357, 0.8455], ["O", 0.6261, 0.4738, 0.6291], ["O", 0.8299, 0.8077, 0.5562], ["O", 0.0942, 0.5895, 0.4984], ["O", 0.8753, 0.0301, 0.453], ["Nb", 0.6024, 0.9513, 0.306], ["Nb", 0.1141, 0.2333, 0.2863], ["O", 0.9976, 0.0609, 0.6495], ["O", 0.5442, 0.7268, 0.6303], ["Y", 0.573, 0.7383, 0.9485], ["O", 0.3154, 0.2501, 0.9347], ["O", 0.3435, 0.3663, 0.4797], ["O", 0.9443, 0.2282, 0.3742], ["O", 0.045, 0.2783, 0.5896], ["O", 0.7279, 0.9571, 0.2058], ["O", 0.475, 0.4097, 0.186], ["O", 0.8491, 0.4373, 0.7303], ["O", 0.4628, 0.9286, 0.2211], ["O", 0.7274, 0.4192, 0.1668], ["O", 0.6856, 0.8317, 0.8355], ["O", 0.0748, 0.2571, 0.9196], ["O", 0.2618, 0.2807, 0.2544], ["O", 0.3056, 0.7356, 0.1426], ["O", 0.0584, 0.8077, 0.6715], ["O", 0.2752, 0.5179, 0.273], ["O", 0.4206, 0.0589, 0.8515], ["Nb", 0.501, 0.4376, 0.5436], ["Nb", 0.1977, 0.3488, 0.891], ["O", 0.277, 0.3262, 0.7399], ["O", 0.0598, 0.8622, 0.4515], ["O", 0.1391, 0.1091, 0.4017], ["O", 0.4259, 0.8613, 0.9905], ["Nb", 0.9562, 0.4915, 0.8209], ["O", 0.191, 0.0388, 0.823], ["Nb", 0.753, 0.1775, 0.0126], ["Nb", 0.9393, 0.1756, 0.5401], ["O", 0.071, 0.7171, 0.0192], ["Nb", 0.5834, 0.3024, 0.2323], ["O", 0.2507, 0.6871, 0.6563], ["O", 0.6357, 0.8589, 0.4235], ["O", 0.9126, 0.4662, 0.9749], ["O", 0.9587, 0.6507, 0.8101], ["Nb", 0.3329, 0.9283, 0.8751], ["O", 0.3731, 0.0362, 0.4334], ["O", 0.8698, 0.8085, 0.2959], ["O", 0.3907, 0.5254, 0.6278], ["Nb", 0.104, 0.9641, 0.707], ["O", 0.0571, 0.6101, 0.2515]]}, "structure_after_r2scan": {"lattice_angstrom": [[11.311, -0.119, -0.171], [-0.119, 12.09, -0.086], [-0.171, -0.086, 11.872]], "sites_fractional": [["O", 0.2321, 0.9442, 0.2589], ["O", 0.1345, 0.4724, 0.4527], ["O", 0.8861, 0.829, 0.9845], ["Nb", 0.8587, 0.3396, 0.2692], ["Nb", 0.3805, 0.1848, 0.8153], ["O", 0.8, 0.9861, 0.7242], ["Y", 0.098, 0.1, 0.9706], ["Nb", 0.8705, 0.9075, 0.4095], ["O", 0.5195, 0.4492, 0.4136], ["O", 0.1788, 0.822, 0.8349], ["Y", 0.2036, 0.4035, 0.6103], ["O", 0.4734, 0.203, 0.3901], ["O", 0.6142, 0.0536, 0.3239], ["Nb", 0.2031, 0.9601, 0.4131], ["O", 0.8308, 0.2347, 0.1469], ["O", 0.2248, 0.955, 0.0195], ["O", 0.7411, 0.2751, 0.9205], ["O", 0.8747, 0.4672, 0.374], ["O", 0.2253, 0.8006, 0.4332], ["O", 0.6689, 0.5907, 0.9892], ["Nb", 0.4076, 0.6745, 0.6897], ["Nb", 0.0343, 0.7769, 0.8973], ["O", 0.8321, 0.6758, 0.1612], ["O", 0.0855, 0.1339, 0.1532], ["O", 0.8137, 0.2365, 0.6107], ["O", 0.7136, 0.28, 0.3419], ["O", 0.5713, 0.0208, 0.5789], ["O", 0.1105, 0.4566, 0.7824], ["Nb", 0.7925, 0.5504, 0.0769], ["O", 0.5463, 0.2652, 0.5926], ["Y", 0.6615, 0.87, 0.6403], ["O", 0.9983, 0.942, 0.8572], ["Nb", 0.3796, 0.3712, 0.33], ["O", 0.6179, 0.1307, 0.1275], ["Nb", 0.835, 0.8377, 0.1436], ["Nb", 0.3174, 0.8854, 0.1343], ["Y", 0.6921, 0.3104, 0.7355], ["O", 0.5174, 0.2575, 0.8226], ["O", 0.021, 0.353, 0.2317], ["Nb", 0.4657, 0.1222, 0.5365], ["O", 0.6539, 0.8281, 0.0983], ["O", 0.3949, 0.8402, 0.7504], ["Y", 0.2063, 0.5875, 0.1386], ["Nb", 0.805, 0.9553, 0.8702], ["Nb", 0.0178, 0.5477, 0.3853], ["Nb", 0.1249, 0.7675, 0.5557], ["O", 0.2204, 0.4647, 0.0033], ["O", 0.8978, 0.0949, 0.9524], ["O", 0.6816, 0.0429, 0.9218], ["O", 0.3671, 0.1358, 0.6604], ["O", 0.1988, 0.9294, 0.6003], ["O", 0.4546, 0.6415, 0.831], ["O", 0.62, 0.4588, 0.6615], ["O", 0.7887, 0.8311, 0.5139], ["O", 0.0089, 0.6674, 0.4888], ["O", 0.8556, 0.0497, 0.451], ["Nb", 0.6345, 0.9732, 0.1886], ["Nb", 0.0949, 0.2102, 0.2837], ["O", 0.0052, 0.0773, 0.6419], ["O", 0.5345, 0.725, 0.6153], ["Y", 0.5754, 0.7447, 0.9437], ["O", 0.278, 0.2186, 0.9502], ["O", 0.342, 0.3471, 0.4966], ["O", 0.9407, 0.234, 0.375], ["O", 0.0586, 0.2841, 0.5758], ["O", 0.7899, 0.9956, 0.118], ["O", 0.4833, 0.3169, 0.2159], ["O", 0.8482, 0.4343, 0.7594], ["O", 0.4654, 0.9481, 0.172], ["O", 0.7578, 0.44, 0.1744], ["O", 0.6923, 0.8308, 0.8294], ["O", 0.0536, 0.2816, 0.9202], ["O", 0.2464, 0.2679, 0.2947], ["O", 0.3087, 0.739, 0.1615], ["O", 0.0203, 0.8219, 0.6721], ["O", 0.3141, 0.4882, 0.2638], ["O", 0.4246, 0.0443, 0.876], ["Nb", 0.4987, 0.419, 0.5636], ["Nb", 0.1953, 0.3503, 0.9022], ["O", 0.282, 0.3176, 0.7638], ["O", 0.0332, 0.8945, 0.4563], ["O", 0.1114, 0.0951, 0.397], ["O", 0.4067, 0.8355, 0.9818], ["Nb", 0.9636, 0.4997, 0.838], ["O", 0.2023, 0.0414, 0.8114], ["Nb", 0.7639, 0.1623, 0.0143], ["Nb", 0.9381, 0.1867, 0.5375], ["O", 0.0957, 0.7084, 0.0162], ["Nb", 0.5875, 0.2066, 0.2751], ["O", 0.2343, 0.687, 0.6396], ["O", 0.7372, 0.8794, 0.2879], ["O", 0.9233, 0.5004, 0.9929], ["O", 0.9605, 0.6538, 0.8152], ["Nb", 0.3273, 0.9146, 0.8672], ["O", 0.3464, 0.028, 0.4567], ["O", 0.949, 0.8679, 0.2508], ["O", 0.3832, 0.519, 0.631], ["Nb", 0.0878, 0.9677, 0.7089], ["O", 0.0621, 0.5969, 0.2492]]}, "run_times": ["r²SCAN and HSE06 on the channel's crystal in our DFT code (4 atoms): 11 s on 16 vCPUs (Intel Xeon).", "melt and quench of the insulator on the channel with PET-MAD, 10 runs (276 atoms): 580 to 2,749 s each on 16 vCPUs (AMD EPYC, Intel Xeon).", "r²SCAN relaxation of the stack in our DFT code, 10 runs (366 atoms): 575 to 932 s each on 16 vCPUs (Intel Xeon).", "melt, quench and vibrations of the glass with PET-MAD, on its energy's gradient, 6 runs (99 atoms): 3,350 to 3,581 s each on 4 vCPUs (AMD EPYC).", "r²SCAN relaxation of the glass in our DFT code, 6 runs (99 atoms): 157 to 786 s each on 16 vCPUs (AMD EPYC, Intel Xeon).", "levels of the glass in our DFT code, once with HSE06 and twice with dielectric-dependent PBE0, 6 runs (99 atoms): 423 to 667 s each on 16 vCPUs (Intel Xeon)."]}